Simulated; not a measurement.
{"property": "charge levels of a point defect", "host": "bulk 2H-WS₂", "formula": "WS2", "space_group": "P6_3/mmc", "defect": "an interstitial H", "symbol": "H_i", "method": "The defects' values and the gaps are calculated by DFT, and not measured. The main ones are the hybrid HSE06's, with r²SCAN's beside them where those were obtained. The program is the DFT code, a plane-wave PAW code, at 420 eV, with one mean-value k-point in each supercell. In every functional the cell is held at the measured lattice, and the host's sites and the distances between them are r²SCAN's. At each charge r²SCAN relaxed many starts in the small cell (sites, bonds made or broken, spins and random moves), and the best of those in the main cell. HSE06 then relaxed the best few at the charges that might be stable, with further starts where a carrier might settle on one atom. Charged cells have Kumagai and Oba's correction (Phys. Rev. B 89, 195205), by our own code, with the static permittivity. Band edges are the perfect crystal's in the same functional, a hybrid's from a coarse mesh plus r²SCAN's change to a fine one, and they aren't shifted to the measured gap. As a check of the size, r²SCAN's lowest structures were relaxed again in the large cell. There is no spin–orbit coupling, dispersion term or vibrational energy. Each run's spin is collinear and fixed. Open shells with no net spin were tried only on dangling bonds in a covalent crystal, or where some moments had turned over by themselves. Holes on separate anions were mostly tried only with parallel spins, so their net spin is undecided.", "known_error": "Against 60 measured levels of pairs, most of them in Si and none a deep one in an oxide, this method's HSE06 missed by 0.09 eV on average and by at most 0.42, so close levels or spins may be in the wrong order, and 14 of the 60 came out metastable or at or beyond a band's edge. Against 18 measured binding energies HSE06 missed by 0.21 eV on average and by at most 0.74, nearly always binding too strongly. Other functionals' values weren't checked against measurements. Levels in wide-gap oxides and nitrides are probably less sure, since they move with the share of exact exchange. The large cell moved about 95% of r²SCAN's levels and bindings by 0.09 eV or less, though it tends to move a layered host's further. Searching 61 defects again, with three times the random moves, found a lower state in HSE06 for 5 of them, by 0.2 to 0.5 eV, and at 7 of 183 stable charges.", "definitions": "Each charge has the lowest sites, shape and spin that were found for it, so a level may join states on unlike sites. Levels are thermodynamic. Stable charges, structures and unlabelled values are HSE06's. A level at or just beyond an edge is of a localised state, and may lie inside the real gap, above all where HSE06's is too narrow. Another functional's values are for the same charges, from its own valence band, and may lie outside its own gap. They're left out where no such state was obtained in it, or its lowest isn't counted. A state isn't counted if a carrier has over 30% of its weight spread on the far half of the atoms, so shallow, hydrogen-like levels are missing, and such a donor or acceptor shows as charged across the gap. Nor is one in which the host breaks down at an extreme charge, by joining its anions with more holes than the parts bring or by further atoms leaving their sites, though most that have a milder charge's shape do count, as do most pairs with v_O at +2. Such states weren't searched in full. A state's energy is its cell's less the perfect cell's, with its electrons exchanged at the valence band's top and no reservoir for its atoms. Its nearest atoms are in Å from its middle. An atom's moment is the spin in its share of the cell, which can be a neighbour's dangling bond's. A small v is a vacancy.", "notes_with_values_in_HSE06_unless_they_name_another_method": [], "band_gap_eV": {"HSE06": 1.51, "r2SCAN": 1.09}, "stable_charges_in_HSE06": [1, 0, -1], "charge_transition_levels": [{"transition": "(+1/0)", "above_valence_band_eV": {"HSE06": 1.02, "r2SCAN": 0.81, "r2SCAN_in_the_large_cell": 0.83}, "below_conduction_band_in_HSE06_eV": 0.49}, {"transition": "(0/-1)", "above_valence_band_eV": {"HSE06": 1.18, "r2SCAN": 0.89, "r2SCAN_in_the_large_cell": 0.88}, "below_conduction_band_in_HSE06_eV": 0.33}], "states": [{"method": "HSE06", "charge": 1, "stable_for_fermi_levels_eV": [0.0, 1.02], "net_spin_μB": 0, "structure": "One H lies between the sites, with 3 W at 1.85 Å.", "energy_eV": {"HSE06": -14.914}, "of_which_Kumagai_Oba_correction_eV": 0.165, "nearest_atoms": ["H 0.00 0.00 0.00", "W -1.60 0.93 -0.01", "W 1.60 0.93 0.00", "W 0.00 -1.85 0.00", "S 0.00 1.85 1.56", "S -1.60 -0.93 1.56", "S 1.60 -0.93 1.56", "S 0.00 1.85 -1.57", "S 1.60 -0.93 -1.57", "S -1.60 -0.93 -1.57"], "next_state_found": {"method": "HSE06", "higher_by_eV": {"HSE06": 0.04}, "net_spin_μB": 0, "structure": "One H lies between the sites, with 1 S at 1.36 Å."}}, {"method": "HSE06", "charge": 0, "stable_for_fermi_levels_eV": [1.02, 1.18], "net_spin_μB": 1, "structure": "One H lies between the sites, with 1 S at 1.41 Å. Its largest moments, in μB, are 0.49 on W, 0.16 on H and 0.12 on S.", "energy_eV": {"HSE06": -13.892}, "of_which_Kumagai_Oba_correction_eV": 0, "nearest_atoms": ["H 0.00 0.00 0.00", "S -0.89 0.51 0.97", "S 0.61 -2.18 1.08", "S 2.19 0.56 1.08", "S -0.98 -1.26 -2.00", "S 0.61 1.48 -2.00", "W -0.97 -1.26 2.61", "W 0.60 1.47 2.61", "S 2.18 -1.25 -1.99", "W -2.59 1.50 2.70"], "next_state_found": {"method": "HSE06", "higher_by_eV": {"HSE06": 0.14}, "net_spin_μB": 1, "structure": "One H lies between the sites, with 3 W at 1.82 to 2.06 Å. Its largest moments, in μB, are 0.54 on W."}}, {"method": "HSE06", "charge": -1, "stable_for_fermi_levels_eV": [1.18, 1.51], "net_spin_μB": 0, "structure": "One H lies between the sites, with 1 S at 1.45 Å.", "energy_eV": {"HSE06": -12.714}, "of_which_Kumagai_Oba_correction_eV": 0.132, "nearest_atoms": ["H 0.00 0.00 0.00", "S -1.00 0.58 0.88", "S 0.43 -2.07 1.07", "S 2.01 0.67 1.06", "S -1.17 -1.15 -1.99", "S 0.41 1.59 -1.99", "S 1.98 -1.14 -1.98", "W -1.15 -1.12 2.58", "W 0.40 1.56 2.58"], "next_state_found": {"method": "HSE06", "higher_by_eV": {"HSE06": 0.61}, "net_spin_μB": 0, "structure": "One H lies between the sites, with 2 W at 1.80 to 1.81 Å."}}], "search": {"charges_tried": [-3, -2, -1, 0, 1, 2, 3], "r2SCAN_relaxations_in_the_small_cell": 277, "r2SCAN_relaxations_in_the_main_cell": 21, "HSE06_relaxations": 7}, "host_crystal": {"lattice": "measured (Schutte et al., Journal of Solid State Chemistry, 1987, doi:10.1016/0022-4596(87)90057-0), with the atoms relaxed in r²SCAN", "primitive_cell_Å": ["3.1530 0.0000 0.0000", "-1.5765 2.7306 0.0000", "0.0000 0.0000 12.3230"], "atoms_Å": ["W 0.0000 1.8204 3.0808", "W 1.5765 0.9102 9.2423", "S 0.0000 1.8204 7.6779", "S 1.5765 0.9102 4.6451", "S 1.5765 0.9102 1.5164", "S 0.0000 1.8204 10.8066"], "static_permittivity_in_r2SCAN_xx_yy_zz": [13.4, 13.4, 5.8], "supercells": {"small": {"atoms": 72, "nearest_image_Å": 10.9}, "main": {"atoms": 120, "nearest_image_Å": 12.6, "matrix": [[0, -4, 0], [1, 0, 1], [-5, -3, 0]], "k_point": [0.23, 0.27, 0.25]}, "large": {"atoms": 240, "nearest_image_Å": 17.6}}}, "run_times": ["search of many r²SCAN relaxations, four at a time, in the small cell, 7 runs (73 atoms): 232 to 1,515 s each on 16 vCPUs (AMD EPYC).", "r²SCAN relaxation, in the main cell, 22 runs: 48 to 177 s each on 8 vCPUs (AMD EPYC).", "HSE06 band edges, in the primitive cell (6 atoms): 13 s on 32 vCPUs (AMD EPYC).", "r²SCAN band edges, in the primitive cell, 2 runs (6 atoms): 6 to 11 s each on 32 vCPUs (AMD EPYC).", "HSE06 relaxation, in the main cell, 8 runs: 6 to 14 s each on one H100.", "r²SCAN relaxation, in the large cell, 4 runs: 4 to 7 s each on one H100."]}